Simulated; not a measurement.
{"formula": "Ca3Ni8Cu", "space_group": "R-3m", "property": "relaxed structure and formation energy", "method": {"name": "r²SCAN", "program": "dft", "known_error": "On magnetic metals in our tests, it missed measured formation enthalpies by 0.08 eV per atom and volumes by 2% on average. Its competing phases and elements may have used any of our builds. Put on one zero, their energies agreed within 0.13 meV per atom in nine of ten, but about one magnetic run in fifty ended in another state."}, "notes": ["A learned potential took the relaxation's first steps, and DFT finished it. No distortion of lower symmetry was looked for, except any that an order of spins or orbitals brings, so the crystal may be unstable against one.", "The hull is built from a list of measured and predicted phases of these elements, in the same method. Most of those were relaxed by a learned potential and then loosely by DFT, which in a few left the potential's cell as it was.", "In our tests the cohesive energies of 22 transition metals missed by 0.4 eV per atom on average, and a compound carries its elements' errors in proportion.", "The states at the Fermi level are averaged over about 0.1 eV.", "A label such as Ca1 counts that element's sites, in the structure's order.", "The formation energy is relative to fcc Ca, ferromagnetic fcc Ni and fcc Cu.", "Our list of phases has no other structure of this formula, so none was compared.", "r²SCAN can give a metal moments that are too large, or that the real one lacks, and can choose the wrong order."], "caution": "Some of these results are doubtful; see the notes after them.", "values": {"formation_energy_eV_per_atom": -0.115, "energy_above_hull_meV_per_atom": 3, "cohesive_energy_eV_per_atom": 4.06, "band_gap_eV": 0.0, "states_at_fermi_level_per_eV_per_atom": 0.67, "unenhanced_sommerfeld_coefficient_mJ_per_K2_per_mol_of_atoms": 1.58, "density_g_per_cm3": 6.3, "volume_Å3_per_atom": 14.35, "magnetic_order": "ferromagnetic", "kind_of_order_is_decided_in_this_method": false, "net_moment_μB_per_formula_unit": 2.77, "dimensions_of_bonding": 3, "is_polar": false, "nearest_neighbours_Å": {"Ni–Ni": 2.38, "Ni–Cu": 2.54, "Ca–Ni": 2.86}, "neighbours": {"Ca1": "18 Ni (6 at 2.87 and 12 at 3.14 Å) and 2 Ca at 3.35 Å", "Ca2": "9 Ni (6 at 2.86 and 3 at 3.13 Å), 3 Cu at 2.95 Å and 4 Ca (3 at 3.17 and 1 at 3.35 Å)", "Ni1": "9 Ni (3 at 2.38, 3 at 2.42 and 3 at 2.87 Å) and 3 Ca at 2.87 Å", "Ni2": "6 Ni at 2.38 to 2.49 Å, 1 Cu at 2.54 Å and 5 Ca (2 at 2.86, 1 at 3.13 and 2 at 3.14 Å) [icosahedron]", "Cu": "6 Ni at 2.54 Å and 6 Ca at 2.95 Å [icosahedron]"}, "lowest_mixture_of_other_formulas": [{"formula": "CaNi3", "space_group": "R-3m", "share_of_atoms": 0.5, "formation_energy_eV_per_atom": -0.115, "structure_is_from": "the Materials Project"}, {"formula": "Ca3Ni7Cu2", "space_group": "R-3m", "share_of_atoms": 0.5, "formation_energy_eV_per_atom": -0.12, "structure_is_from": "OQMD"}], "energy_above_that_mixture_meV_per_atom": 3}, "structure": {"cell": {"a": 4.971, "c": 24.142}, "sites": [["Ca", "3a", 0, 0, 0], ["Ca", "6c", 0, 0, 0.1386], ["Ni", "6c", 0, 0, 0.3323], ["Ni", "18h", 0.1672, 0.8328, 0.2537], ["Cu", "3b", 0, 0, 0.5]], "relaxed_in": "r²SCAN", "before_relaxation": {"source": "a calculated one from the Open Quantum Materials Database", "space_group": "R-3m", "cell": {"a": 5.003, "c": 24.19}, "sites": [["Ca", "3a", 0, 0, 0], ["Ca", "6c", 0, 0, 0.1394], ["Ni", "6c", 0, 0, 0.3326], ["Ni", "18h", 0.1663, 0.8337, 0.253], ["Cu", "3b", 0, 0, 0.5]]}}, "notes_on_the_results": {"notes": ["The relaxed crystal is itself among the listed phases, one from OQMD.", "The magnetic order is undecided, since the lowest states are too close to rank with confidence."]}, "run_times": {"relaxation_and_ground_state": ["The learned potential PET-OMat, first guess at the structure, which DFT may not use (12 atoms): 8 s on 4 vCPUs (Intel Xeon).", "r²SCAN single point, 6 runs (12 atoms): from 9 s (64 k-points, spin-polarised) to 38 s (256 k-points, spin-polarised, light settings) on 4 vCPUs (AMD EPYC), summing to 2.4 min.", "r²SCAN single point, 22 runs (spin-polarised): from 11 s (12 atoms, 512 k-points) to 66 s (24 atoms, 128 k-points, light settings) on 16 vCPUs, summing to 11 min.", "r²SCAN relaxation, 2 runs (256 k-points, spin-polarised): 19 s (12 atoms, 5 steps) and 75 s (24 atoms, 4 steps) on 16 vCPUs.", "r²SCAN single point (12 atoms, 256 k-points, spin-polarised, light settings): 1.8 min on 4 vCPUs (AMD EPYC).", "r²SCAN single point, 8 runs (spin-polarised, light settings): from 31 s (24 atoms, 128 k-points) to 6.6 min (12 atoms, 256 k-points) on 16 vCPUs (AMD EPYC), summing to 22 min.", "r²SCAN single point (24 atoms, 128 k-points, spin-polarised, light settings): 8.9 min on 32 vCPUs (AMD EPYC).", "r²SCAN single point with band energies (12 atoms, 512 k-points, bands at 150 k-points, spin-polarised): 30 s on 16 vCPUs (AMD EPYC).", "Together these used 15 vCPU-hours."]}}